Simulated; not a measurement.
{"material": "amorphous Hf₇₅Si₉Zr₉Ta₇ oxide", "family": "optical oxide films and glasses", "design": {"base": "Hf", "second": "Zr", "second_percent": 9, "third": "Ta", "third_percent": 7, "fourth": "Si", "fourth_percent": 9}, "nominal_atomic_percent": {"Hf": 24.71, "O": 67.05, "Si": 2.97, "Ta": 2.31, "Zr": 2.97}, "method": "One cell of this glass, which learned potentials quenched from the melt and DFT then relaxed. One cell's values scatter about the glass's. Springs kept the hot anions from pairing. So fast a quench leaves more disorder than a real glass has, and the composition may really crystallise or unmix. VASP then calculated the cells in r²SCAN+rVV10 at one k-point, without spin. A cell counts as relaxed if no force is over 0.15 eV/Å. A learned potential proposes how the ions follow a strain or a field, and directions in which it slides are pinned. That can leave one cell's modulus a fifth too high. The moduli are Voigt's averages, an upper bound. Neighbours are counted within 1.32 times the cation's usual distance to its three nearest anions, and their means are over the cations. The mean bond length averages each kind of bond's median. The formation energy is from the elements' crystals and molecules, whose runs had their own cutoff and k-meshes, with no correction. The electrons' responses are plain r²SCAN's. The spectrum is of independent electrons on a finer mesh, with the empty bands raised by HSE06's shift. Tauc's line is fitted where α is 30,000 to 200,000 per cm, and no gap is given where it ends well below the cells' lowest transitions. The index is at 633 nm, from ε∞ in a finite field, with that spectrum's dispersion.", "check_against_measurements": {"summary": "Against measurements on dense films and bulk glasses of oxides and oxynitrides, this method's mean error, and its root-mean-square error in a change, were: density 1% low and 5% (45 cases); Young's modulus 18% low and 21% (29 cases); index 1% high and 3% (34 cases); dielectric constant κ 3% low and 37% (76 cases); Tauc gap 13% low and 23% (31 cases, and 1 with no value). Over amorphous materials of all sorts, they were 1% high and 2% for 50 bond lengths, and 1% high and 13% for 53 coordination numbers. No formation energy or thermal conductivity was compared.", "properties": {"density": {"bar": "met", "least_change_taken_as_resolved": "12%"}, "Young's modulus": {"bar": "missed, with an error in a change of 21% (23% among films), against a bar of 11% and 64% for predicting no change", "least_change_taken_as_resolved": "26%"}, "refractive index": {"bar": "missed, with an error in a change of 4.1% among films, against a bar of 3.5% and 19% for predicting no change", "least_change_taken_as_resolved": "7%"}, "dielectric constant κ": {"bar": "missed, with an error in a change of 37% (45% among films), against a bar of 15% and 90% for predicting no change", "least_change_taken_as_resolved": "57%"}, "Tauc gap": {"bar": "missed, with an error in a change of 23%, against a bar of 9% and 39% for predicting no change", "least_change_taken_as_resolved": "26%"}, "mean bond length": {"bar": "missed, with an error in a change of 2.7% among films, against a bar of 2% and 22% for predicting no change", "least_change_taken_as_resolved": "4%"}, "mean coordination number": {"bar": "missed, with an error in a change of 13% (15% among films), against a bar of 10% and 69% for predicting no change", "least_change_taken_as_resolved": "17%"}}}, "atoms_in_the_cell": {"Hf": 24, "O": 68, "Si": 2, "Ta": 4, "Zr": 3}, "density_g_per_cm3": 8.5, "youngs_modulus_gpa": 159.849, "mean_coordination": 6.364, "mean_bond_length_angstrom": 2.081, "formation_energy_ev_per_atom": -3.593, "bulk_modulus_gpa": 147.001, "shear_modulus_gpa": 60.605, "failures": [], "structure_from_the_learned_potential": {"cubic_cell_side_angstrom": 10.81, "positions_angstrom": {"Hf": [[1.134, 9.436, 1.221], [3.058, 1.428, 0.214], [2.937, 6.535, 10.043], [2.625, 3.722, 8.08], [4.02, 6.667, 2.306], [7.695, 9.478, 8.895], [0.153, 0.64, 8.486], [10.239, 3.096, 6.448], [8.542, 6.405, 3.962], [4.747, 9.373, 0.44], [6.419, 9.414, 3.631], [4.193, 1.392, 5.327], [6.653, 3.997, 5.724], [3.027, 9.072, 4.029], [8.446, 9.289, 1.165], [10.365, 1.54, 0.592], [8.126, 3.366, 9.481], [7.387, 4.455, 1.893], [9.579, 6.106, 7.371], [1.439, 4.226, 0.869], [5.456, 2.063, 8.21], [6.778, 1.356, 0.916], [0.623, 8.391, 8.587], [1.243, 6.316, 4.819]], "O": [[2.723, 7.72, 5.622], [1.241, 2.433, 10.59], [4.484, 7.349, 0.252], [3.277, 3.15, 1.347], [6.363, 2.439, 10.057], [10.197, 8.122, 1.04], [6.738, 3.651, 7.867], [0.359, 2.791, 4.645], [7.803, 10.717, 4.722], [3.105, 2.244, 3.754], [1.816, 4.809, 9.696], [10.509, 5.199, 0.742], [5.284, 3.046, 4.53], [1.21, 9.669, 3.274], [1.583, 8.069, 10.442], [4.07, 2.981, 6.868], [4.882, 0.646, 0.948], [1.777, 0.655, 1.644], [8.465, 2.7, 0.857], [7.67, 0.37, 2.462], [3.754, 5.147, 3.671], [6.382, 9.099, 1.635], [4.897, 10.54, 4.303], [5.404, 5.14, 1.78], [4.818, 8.061, 3.568], [3.678, 2.417, 9.318], [10.156, 0.583, 4.203], [2.491, 0.121, 5.072], [7.149, 7.795, 4.621], [1.613, 10.104, 7.957], [9.429, 4.202, 8.099], [2.726, 7.694, 8.282], [5.584, 9.425, 9.35], [5.399, 5.8, 6.222], [2.39, 5.218, 6.431], [9.791, 9.674, 8.523], [3.95, 5.485, 8.514], [9.707, 1.023, 6.918], [6.174, 1.674, 6.198], [8.334, 2.77, 5.764], [7.971, 5.057, 10.597], [4.296, 0.446, 7.285], [2.265, 7.271, 3.286], [10.311, 7.063, 4.348], [2.609, 5.812, 1.094], [8.039, 5.782, 6.007], [0.261, 2.773, 2.135], [0.3, 7.343, 6.946], [3.196, 9.127, 1.765], [7.885, 10.704, 10.644], [9.26, 4.386, 3.256], [1.056, 2.454, 7.613], [6.997, 4.894, 3.882], [6.139, 2.823, 2.149], [8.039, 7.46, 7.964], [1.074, 4.898, 3.254], [10.631, 4.978, 5.934], [4.872, 8.207, 7.054], [8.657, 9.057, 3.191], [8.042, 8.061, 10.43], [0.428, 10.706, 10.414], [8.178, 6.469, 1.943], [7.289, 9.619, 6.86], [9.961, 10.7, 1.799], [10.191, 6.755, 9.301], [9.641, 1.91, 9.529], [7.262, 0.789, 8.285], [3.283, 10.373, 10.081]], "Si": [[8.981, 10.681, 3.421], [10.739, 3.782, 3.407]], "Ta": [[3.732, 6.523, 6.87], [4.415, 3.609, 2.901], [7.835, 0.736, 6.436], [9.329, 6.534, 0.198]], "Zr": [[1.289, 0.951, 3.669], [6.715, 7.502, 6.521], [3.749, 9.651, 8.197]]}}, "structure_relaxed_by_dft": {"cubic_cell_side_angstrom": 10.787, "positions_angstrom": {"Hf": [[1.125, 9.393, 1.23], [3.046, 1.413, 0.213], [2.935, 6.511, 10.024], [2.621, 3.716, 8.065], [3.995, 6.658, 2.301], [7.698, 9.471, 8.874], [0.169, 0.651, 8.471], [10.217, 3.091, 6.435], [8.516, 6.431, 3.947], [4.738, 9.357, 0.433], [6.39, 9.4, 3.622], [4.179, 1.402, 5.322], [6.629, 4.013, 5.71], [3.019, 9.068, 4.023], [8.416, 9.247, 1.161], [10.326, 1.511, 0.603], [8.115, 3.344, 9.451], [7.379, 4.445, 1.894], [9.575, 6.099, 7.347], [1.434, 4.201, 0.858], [5.451, 2.061, 8.194], [6.766, 1.352, 0.927], [0.622, 8.378, 8.577], [1.249, 6.29, 4.794]], "O": [[2.717, 7.687, 5.587], [1.228, 2.401, 10.553], [4.463, 7.338, 0.259], [3.265, 3.135, 1.339], [6.356, 2.419, 10.035], [10.179, 8.088, 1.032], [6.731, 3.649, 7.848], [0.348, 2.788, 4.63], [7.789, 10.654, 4.724], [3.085, 2.246, 3.747], [1.802, 4.791, 9.671], [10.481, 5.168, 0.735], [5.267, 3.05, 4.517], [1.202, 9.661, 3.283], [1.591, 8.044, 10.425], [4.072, 2.986, 6.852], [4.875, 0.643, 0.949], [1.748, 0.653, 1.632], [8.448, 2.688, 0.866], [7.642, 0.339, 2.474], [3.726, 5.152, 3.68], [6.364, 9.072, 1.623], [4.887, 10.542, 4.285], [5.381, 5.127, 1.786], [4.8, 8.053, 3.558], [3.675, 2.418, 9.306], [10.129, 0.584, 4.209], [2.491, 0.124, 5.077], [7.113, 7.785, 4.621], [1.622, 10.089, 7.947], [9.408, 4.189, 8.072], [2.717, 7.67, 8.261], [5.581, 9.412, 9.331], [5.392, 5.782, 6.215], [2.38, 5.193, 6.417], [9.772, 9.664, 8.506], [3.946, 5.466, 8.501], [9.701, 1.029, 6.908], [6.161, 1.685, 6.179], [8.316, 2.761, 5.745], [7.955, 5.038, 10.569], [4.302, 0.453, 7.269], [2.239, 7.275, 3.247], [10.296, 7.05, 4.34], [2.608, 5.779, 1.087], [8.028, 5.786, 5.988], [0.248, 2.751, 2.128], [0.311, 7.343, 6.929], [3.191, 9.128, 1.771], [7.89, 10.691, 10.63], [9.231, 4.393, 3.235], [1.063, 2.452, 7.592], [6.978, 4.903, 3.873], [6.13, 2.823, 2.151], [8.048, 7.454, 7.949], [1.074, 4.879, 3.226], [10.612, 4.972, 5.91], [4.849, 8.195, 7.021], [8.639, 9.0, 3.187], [8.027, 8.034, 10.392], [0.419, 10.654, 10.4], [8.156, 6.467, 1.923], [7.255, 9.603, 6.858], [9.93, 10.651, 1.817], [10.188, 6.732, 9.273], [9.625, 1.901, 9.51], [7.268, 0.808, 8.264], [3.271, 10.347, 10.06]], "Si": [[8.97, 10.629, 3.428], [10.705, 3.773, 3.389]], "Ta": [[3.719, 6.507, 6.857], [4.398, 3.613, 2.894], [7.829, 0.759, 6.407], [9.301, 6.506, 0.187]], "Zr": [[1.284, 0.959, 3.661], [6.706, 7.495, 6.522], [3.739, 9.631, 8.17]]}}, "run_times": ["melt and quench on the learned potential PET-MAD-S 1.6 (with VASP's single points, to correct its pressure), 6 runs (97 to 101 atoms): 3,054 to 8,871 s each on 4 vCPUs (AMD EPYC, Intel Xeon).", "r²SCAN+rVV10 relaxation in VASP, 6 runs (97 to 101 atoms): 237 to 533 s each on 16 vCPUs (AMD EPYC, Intel Xeon).", "r²SCAN response to a field in VASP, 4 runs (97 to 100 atoms): 879 to 2,095 s each on 16 vCPUs (AMD EPYC).", "r²SCAN+rVV10 force constants in VASP, 4 runs (97 to 100 atoms): 489 to 1,991 s each on 16 vCPUs (AMD EPYC, Intel Xeon).", "r²SCAN+rVV10 elastic constants in VASP, 6 runs (97 to 101 atoms): 714 to 1,346 s each on 16 vCPUs (AMD EPYC, Intel Xeon).", "HSE06 levels in VASP, 4 runs (97 to 100 atoms): 195 to 308 s each on 16 vCPUs (AMD EPYC, Intel Xeon).", "r²SCAN optical spectrum in VASP, 4 runs (97 to 100 atoms): 446 to 883 s each on 16 vCPUs (AMD EPYC, Intel Xeon)."]}